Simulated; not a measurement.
{"step": "CHCCHCHC* → CCHCHC* + CH*", "face": "Rh(111)", "about": "Part of a network of reactions for the thermal atomic layer deposition of Rh on itself. The slab was cut from the crystal at rev-vdW-DF2's lattice (a = 3.811 Å), and is 6.6 Å thick, with its lowest 50% of atoms held. In rev-vdW-DF2's tests of this slab with Cl, CO and an adatom, a finer k-mesh than the energies' moved an energy of adsorption by up to 0.01 eV (0.6%), a wider cell (where the site was the same) by 0.04 eV (2.1%), and more held layers by 0.06 eV (3.0%), where the percentages are of those energies' mean size. The clean slab has no moment in rev-vdW-DF2, but r²SCAN+rVV10 has a magnetic state that is 3 meV an atom lower, which isn't used.", "method": "Plane-wave PAW DFT in our DFT code. rev-vdW-DF2 made the structures and vibrations, from starts that learned potentials proposed, and r²SCAN+rVV10, optB88-vdW and RPBE are single points on those structures. optB88-vdW is close kin to rev-vdW-DF2, so their agreement shows little, and RPBE has no dispersion, so it binds large fragments too weakly. A star marks what is adsorbed. Each fragment is alone in its cell on a clean face, where a film that grows is crowded and rough. Energies are electronic, with no zero-point energy unless they say so. The slab is Rh64, with its lowest 32 atoms held, in a cell of 1.01 nm² by 22.5 Å, with a dipole correction. Its k-mesh is 2×2 shifted for structures and 3×3 shifted for energies, which are extrapolated from a Gaussian smearing of 0.2 eV. Each energy had a search for lower electronic states. rev-vdW-DF2's also tested for a magnet, and the other methods have spin only where it found one. Wavenumbers are with the slab held still, so by the reduced mass the stretch of a bond to one of its atoms is too low, by up to about half where that atom is much the lighter. Reactants and products are each at their lowest found, and apart, from runs that aren't among those timed here. Atoms count as bonded within 1.22 times the sum of their covalent radii plus 0.1 Å, and hollows of different stacking aren't told apart.", "search": "The learned potential PET-MAD began 18 scans and 40 guesses with the bonds half made, and refined the lowest, which it also tried at 24 other places. Another learned potential climbed from 32 copies of the lowest tops. DFT tried 4 of the lowest paths, and a lower one may exist. Moves between sites and conformers are taken to be faster than the step. One calculator jumped between all these structures, which is the likely cause of any warning on its trajectory's energy.", "known_errors": ["Against 15 barriers of small molecules on Ru, Rh, Ir and NiAl, derived from measurements (three are those of functionals that match molecular beams, one of them RPBE), the mean absolute error was 0.41 eV (46% of the mean size) in rev-vdW-DF2, 0.50 (55%) in r²SCAN+rVV10, 0.35 (39%) in optB88-vdW and 0.16 (18%) in RPBE. On average rev-vdW-DF2 put the 7 from the gas 0.56 eV (77%) too low, the 5 splittings on the surface 0.29 eV (31%) too low and the 3 recombinations 0.28 eV (22%) too high. In rev-vdW-DF2, 29 differences between them of over 0.2 eV (0.87 on average) were 58% off, and 86% had the right sign. So rev-vdW-DF2 missed our pass mark (0.2 eV and 25%, with differences under 50% off and 85% right in sign). RPBE met it. Trends between faces are barely tested. No measured case had a halogen, a precursor or a large ligand, or was on Mo or a silicide.", "A random 162 steps were searched again on PET-MAD alone, about three times as hard and from another seed. In rev-vdW-DF2 its top was over 0.1 eV lower (about 14% of a typical barrier) in 24, and that much higher in 11. Only 10 of the lower ones were converged saddles that lead to the products, and those were at most 0.5 eV lower.", "As a test of the program alone, VASP made r²SCAN+rVV10 single points on the same structures for 1099 steps of smaller fragments without spin. Its barriers differed from our DFT code's by a mean 0.004 eV (0.6% of their mean size), and by at most 0.03."], "outcome": "The top is a saddle that was converged on DFT's forces, with a negative curvature along its mode. DFT relaxations from its two sides gave the structures before and after it. Those could stop at 0.05 eV/Å, so either may be a shelf and no true minimum. The C–C distance is already 2.19 Å in the minimum before this saddle, which is past what counts as a bond. DFT also followed that first stretch, and its top lies 0.03 eV lower in rev-vdW-DF2.", "top_above_the_reactants_eV": {"rev-vdW-DF2": 0.83, "r²SCAN+rVV10": 0.8, "optB88-vdW": 0.89, "RPBE": 0.88, "range": "0.09 eV, 11% of their mean size (0.09 eV without RPBE)"}, "reaction_energy_eV": {"rev-vdW-DF2": -0.42, "r²SCAN+rVV10": -0.61, "optB88-vdW": -0.27, "RPBE": -0.22, "range": "0.39 eV, 103% of their mean size (0.34 eV without RPBE)", "signs": "agree"}, "rates": {"about": "By transition-state theory, at kT/h over the highest in free energy of the top and the two sides, with no tunnelling, diffusion or count of equivalent paths. Where two fragments meet, a constant is per site, and is to be multiplied by both coverages. The adsorbate's atoms vibrate harmonically on a rigid slab, with imaginary modes and those under 50 cm⁻¹ raised to that, which understates the entropy of what is loosely bound.", "°C": [200, 300, 400], "forward": {"rev-vdW-DF2_zero_point_change_to_the_top_eV": -0.06, "rev-vdW-DF2_prefactor_over_the_top_at_300_°C_per_s": "2.5e+12", "log10_rate_constant_per_s": {"rev-vdW-DF2": [4.2, 5.6, 6.7], "r²SCAN+rVV10": [4.5, 5.9, 6.9], "optB88-vdW": [3.6, 5.1, 6.3], "RPBE": [3.6, 5.2, 6.3], "range": [0.9, 0.8, 0.6], "range_without_RPBE": [0.9, 0.8, 0.6]}}, "backward": {"rev-vdW-DF2_zero_point_change_to_the_top_eV": 0.0, "rev-vdW-DF2_prefactor_over_the_top_at_300_°C_per_s": "9.0e+12", "log10_rate_constant_per_s": {"rev-vdW-DF2": [-0.3, 2.0, 3.7], "r²SCAN+rVV10": [-2.0, 0.6, 2.5], "optB88-vdW": [0.7, 2.8, 4.4], "RPBE": [1.2, 3.3, 4.8], "range": [3.2, 2.7, 2.3], "range_without_RPBE": [2.7, 2.2, 1.9]}}}, "in_rev-vdW-DF2": {"apart": {"CHCCHCHC*": "C to 3 Rh; C to 1 Rh; C to 2 Rh", "CH*": "C to 3 Rh", "CCHCHC*": "C to 3 Rh (×2); C to 1 Rh (×2)"}, "along_the_path": {"before": {"eV_against_the_top_on_the_structures_mesh": -0.04, "parting_C6–C7_Å": 2.19, "bonded": "C to 3 Rh (×3)"}, "top": {"eV_against_the_top_on_the_structures_mesh": 0.0, "parting_C6–C7_Å": 2.35, "bonded": "C to 3 Rh (×3)"}, "after": {"eV_against_the_top_on_the_structures_mesh": -0.73, "parting_C6–C7_Å": 2.95, "bonded": "C to 3 Rh (×3)"}}, "at_the_top": {"bonds_to_the_slab_Å": {"C1–Rh(s)": [1.97, 2.01, 2.04], "C6–Rh(s)": [1.92, 1.97, 2.44], "C7–Rh(s)": [1.89, 2.02, 2.06]}, "own_bonds_Å": {"C1–C2": 1.43, "C2–H3": 1.09, "C2–C4": 1.39, "C4–H5": 1.09, "C4–C6": 1.43, "C7–H8": 1.1}, "bader_charge_e": -0.71, "bader_charges_e": {"C1": -0.33, "C2": 0.01, "H3": 0.07, "C4": 0.01, "H5": 0.06, "C6": -0.27, "C7": -0.33, "H8": 0.08}, "work_function_eV": {"clean": 5.43, "with_it": 4.7}, "d_band_centre_of_the_bonded_atoms_when_clean_eV": -1.77, "largest_move_of_a_slab_atom_Å": 0.35, "wavenumbers_cm-1": "126i 159 272 318 346 416 445 478 486 613 626 697 705 769 821 860 1064 1108 1118 1336 1346 2995 3061 3079", "structure_Å": "C1 0.00 0.00 1.29; C2 -0.35 0.40 2.63; H3 -0.29 -0.29 3.47; C4 -0.82 1.70 2.73; H5 -1.20 2.12 3.66; C6 -0.81 2.40 1.49; C7 -3.00 3.23 1.38; H8 -3.10 3.22 2.48; Rh(s) -1.41 -0.76 0.08; Rh(s) 0.06 1.57 -0.01; Rh(s) 1.37 -0.78 0.12; Rh(s) -2.73 1.61 0.21; Rh(s) -1.35 3.91 0.34; Rh(s) -4.13 3.97 0.05"}}, "run_times": ["a search for a fragment's poses with the learned potential PET-MAD (72 atoms): 535 s on 16 vCPUs (AMD EPYC).", "a search for a step's saddles with the learned potential PET-MAD (72 atoms): 1,281 s on 16 vCPUs (AMD EPYC).", "rev-vdW-DF2 search for a saddle and its ends in our DFT code, with the learned potential PET-MAD choosing the steps, 3 runs (72 atoms): 437 to 1,376 s each on 16 vCPUs (AMD EPYC).", "rev-vdW-DF2 relaxation of a slab in our DFT code (64 atoms): 27 s on 16 vCPUs (AMD EPYC).", "rev-vdW-DF2 single point on a slab in our DFT code, with a search for lower electronic states, 3 runs (64 to 72 atoms): 21 to 385 s each on 16 vCPUs (AMD EPYC).", "r²SCAN+rVV10 single point on a slab in our DFT code, with a search for lower electronic states, 2 runs (64 to 72 atoms): 103 to 222 s each on 16 vCPUs (AMD EPYC).", "optB88-vdW single point on a slab in our DFT code, with a search for lower electronic states, 2 runs (64 to 72 atoms): 43 to 59 s each on 16 vCPUs (AMD EPYC).", "RPBE single point on a slab in our DFT code, with a search for lower electronic states, 2 runs (64 to 72 atoms): 26 to 59 s each on 16 vCPUs (AMD EPYC).", "searches for saddles and their ends with a learned potential, and not DFT (72 atoms): 20 s on one shared H100.", "rev-vdW-DF2 force constants of an adsorbate by finite differences in our DFT code, 2 runs (72 atoms): 383 to 446 s each on 16 vCPUs (AMD EPYC)."]}